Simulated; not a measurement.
{"formula": "C13H10BrN3", "space_group": "P2_1", "property": "effective masses", "method": {"name": "r²SCAN+rVV10 without spin–orbit coupling or phonons, as the bare bands' conductivity masses, averaged over each edge's carriers at 300 K", "program": "The DFT code and BoltzTraP2 26.3.1"}, "notes": ["A carrier's mass is the harmonic mean over directions.", "The distance to the next band is the least at one k-point, among the states within 0.1 eV of the edge.", "A density-of-states mass gives the effective density of states at 300 K, and can lie under the conductivity mass where a band isn't parabolic.", "Values are capped at 50 mₑ. A heavier mass is only rough, and the interpolation's noise can make it far too light.", "Coordinates of k are in the reciprocal axes of the conventional cell.", "The remaining notes are on the crystal's structure and ground state.", "In a crystal of molecules, the gap in r²SCAN+rVV10 was typically 35 to 45% narrower than by G₀W₀ in our tests."], "values": {"electron_mass_mₑ": 11, "electron_masses_by_direction_mₑ": {"along a": 4.5, "along b": 32, "normal to the ab plane": 37}, "electron_density_of_states_mass_mₑ": 9.3, "effective_density_of_conduction_states_at_300_K_per_cm3": 7.1e+20, "conduction_bottom_at": "zone-boundary point k = (0.5, 0, −0.5)", "distance_to_the_next_conduction_band_eV": 0.0, "hole_mass_mₑ": 3.9, "hole_masses_by_direction_mₑ": {"along a": 1.5, "along b": 9.9, "normal to the ab plane": "over 50"}, "hole_density_of_states_mass_mₑ": 4.5, "effective_density_of_valence_states_at_300_K_per_cm3": 2.4e+20, "valence_top_at": "zone-boundary point k = (0, 0, 0.5)", "distance_to_the_next_valence_band_eV": 0.0}, "structure": {"cell": {"a": 3.737, "b": 10.673, "c": 13.642, "beta": 96.97}, "sites": [["C", "2a", 0.0438, 0, 0.1402], ["C", "2a", 0.1011, 0.8807, 0.7175], ["C", "2a", 0.1257, 0.9721, 0.7905], ["C", "2a", 0.1326, 0.3965, 0.9045], ["C", "2a", 0.1545, 0.9637, 0.2376], ["C", "2a", 0.1918, 0.9117, 0.6248], ["C", "2a", 0.2328, 0.0939, 0.77], ["C", "2a", 0.2574, 0.1881, 0.8486], ["C", "2a", 0.3071, 0.0313, 0.6037], ["C", "2a", 0.3234, 0.1228, 0.6761], ["C", "2a", 0.3555, 0.039, 0.3177], ["C", "2a", 0.4132, 0.1659, 0.944], ["C", "2a", 0.4233, 0.2618, 0.0147], ["H", "2a", 0.0052, 0.7875, 0.732], ["H", "2a", 0.0487, 0.9499, 0.8627], ["H", "2a", 0.0925, 0.0875, 0.1048], ["H", "2a", 0.1708, 0.0835, 0.3636], ["H", "2a", 0.3827, 0.0531, 0.5315], ["H", "2a", 0.4153, 0.216, 0.6607], ["H", "2a", 0.54, 0.9796, 0.3654], ["H", "2a", 0.49, 0.6131, 0.7128], ["H", "2a", 0.4489, 0.7449, 0.9105], ["H", "2a", 0.4714, 0.5744, 0.0378], ["N", "2a", 0.0556, 0.8458, 0.2562], ["N", "2a", 0.1204, 0.3052, 0.8299], ["N", "2a", 0.2857, 0.3746, 0.9969], ["Br", "2a", 0.1471, 0.7908, 0.5221]], "relaxed_in": "r²SCAN+rVV10", "starting_structure": "a measured one from the Crystallography Open Database"}, "ground_state": {"method": "r²SCAN+rVV10", "program": "dft", "energy_above_hull_meV_per_atom": 281, "magnetic_order": "none"}, "notes_on_the_results": {"notes": ["Holes, whose edge lies at the zone-boundary point k = (0, 0, 0.5): 1.51 mₑ along a, 9.89 along b and 110 normal to the ab plane, with a harmonic mean of 3.89. Their density-of-states mass, with all bands and valleys, is 4.48 mₑ. At the edge's own wavevector, the next band lies 0.11 eV lower. Among the states within 0.1 eV of the edge, that vertical distance falls to zero.", "The remaining notes are on the crystal's structure and ground state.", "Its volume ends 7% smaller than in the measured structure from which it began. The calculation leaves out thermal and zero-point expansion."], "on_the_method": {"known_error": "We have no test on crystals of molecules or on bands as narrow as its electrons' and holes', whose masses depend strongly on the functional, and whose real carriers often hop as small polarons."}}, "run_times": {"this_property": ["r²SCAN+rVV10 single point with band energies, 5 runs (54 atoms, 24 k-points): from 12 s (bands at 38 k-points) to 2.6 min (bands at 320 k-points) on 16 vCPUs, summing to 6.7 min.", "BoltzTraP2, band interpolation and Boltzmann transport (54 atoms, 4 bands, 332 irreducible k-points): 4 s on 4 vCPUs (AMD EPYC).", "Together these used 1.8 vCPU-hours."]}}